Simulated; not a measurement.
{"formula": "La3Y4Te8", "space_group": "C2/m", "property": "orbital make-up of the electronic states", "method": {"name": "r²SCAN+rVV10, with Löwdin's projections of the states", "program": "our DFT code", "known_error": "In our tests on 61 crystals, our DFT code and VASP agreed within 0.05 eV on a centre and 1 point on a share nine times in ten, but another choice of orbitals often changes a share by 10 to 60% of itself, and typically moves a centre by 0.1 eV, or by 0.3 for an early metal's d and 0.7 for a metal's p."}, "notes": ["Our DFT code projects the states on free atoms' orbitals, made orthogonal by Löwdin's method, and our own script averages over energy, so counts and shares are approximate.", "A shell's centre is the mean energy of the middle 80% of its filled states, over all its element's atoms, and its marks are the means around their 10% and 90% points. Its count includes its share of the bonds, so a formally empty shell has one too.", "Energies are from the Fermi level, and states are counted down to −12 eV, or −17 for La 5d, Y 4d, Te 5s and Te 5p. A shell may have gaps between its marks, so its centre is a mean and needn't be a level. Weight in a distant band can pull a mark far out, and the centre too.", "Densities of states are of both spins, and are converged to about 5%, except beside narrow peaks and in dips. Those at the Fermi level are averaged over about 0.1 eV, so beside a steep edge they take in its tail.", "The rest of the states lies in shells that aren't named, such as most elements' outer s, or in no orbital, as between the atoms. Most metals' empty p shells aren't projected on, so their neighbours' counts and shares take in part of that weight.", "The d shells of La and Y are wide enough to take in part of the neighbours' states, so their weight in the filled states and at the Fermi level can be too high.", "The f shell of La is empty in the free atom, so its count is mixed in from other states, and its weight in the filled states and at the Fermi level depends much on the projection.", "These states are calculated without spin–orbit coupling, which would split Te 5p."], "structure": {"cell": {"a": 12.545, "b": 12.557, "c": 8.833, "beta": 134.66}, "sites": [["La", "2a", 0, 0, 0], ["La", "4e", 0.25, 0.25, 0], ["Y", "2b", 0, 0.5, 0], ["Y", "2d", 0, 0.5, 0.5], ["Y", "4f", 0.25, 0.25, 0.5], ["Te", "4g", 0, 0.2555, 0], ["Te", "4h", 0, 0.2497, 0.5], ["Te", "4i", 0.2544, 0, 0.5106], ["Te", "4i", 0.2563, 0, 0.0014]], "relaxed_in": "r²SCAN+rVV10", "starting_structure": "a calculated one from the Alexandria database"}, "values": {"filled_shells": {"La 5d": {"electrons_per_atom": 2.2, "centre_eV": null, "lower_mark_eV": null, "upper_mark_eV": -0.4}, "La 4f": {"electrons_per_atom": 0.2, "centre_eV": -2.27, "lower_mark_eV": -4.3, "upper_mark_eV": -0.1}, "Y 4d": {"electrons_per_atom": 2.1, "centre_eV": null, "lower_mark_eV": null, "upper_mark_eV": -0.3}, "Te 5s": {"electrons_per_atom": 1.6, "centre_eV": -12.28, "lower_mark_eV": -12.7, "upper_mark_eV": -11.9}, "Te 5p": {"electrons_per_atom": 4.5, "centre_eV": -3.97, "lower_mark_eV": -5.1, "upper_mark_eV": -2.9}}, "states_at_the_fermi_level_per_eV_per_atom": 0.5, "mean_states_per_eV_per_atom_in_ranges_from_the_fermi_level": {"−1.5 to 0 eV": 0.22, "−0.3 to 0 eV": 0.41, "0 to 0.3 eV": 0.56, "0 to 1.5 eV": 1.3}, "shares_at_the_fermi_level_percent": {"Y 4d": 48, "La 5d": 30, "La 4f": 8, "Te 5p": 8, "the rest": 6}, "states_at_the_fermi_level_per_eV_per_atom_of_its_element": {"La 5d": 0.76, "La 4f": 0.19, "Y 4d": 0.9, "Te 5s": 0.004, "Te 5p": 0.071}}, "ground_state": {"method": "r²SCAN+rVV10", "program": "our DFT code", "energy_above_hull_meV_per_atom": 28, "magnetic_order": "none"}, "notes_on_the_results": {"notes": ["Part of La 5d lies far down, among the s bands, which pull its lower mark down to −9.4 eV, and can pull its centre too, which comes out at −3.51 eV, so neither is given as a value.", "Part of Y 4d lies far down, among the s bands, which pull its lower mark down to −8.8 eV, and can pull its centre too, which comes out at −3.28 eV, so neither is given as a value.", "Within 1.5 eV of the Fermi level the density of states, per eV and atom and averaged over about 0.1 eV, is highest (4.50) at the upper end of that range. Unaveraged, it is under 0.002, as in a gap or a very light band, from about −2.21 to −1.41 eV."]}, "run_times": {"this_property": ["Our DFT code, r²SCAN+rVV10 single point with density of states (15 atoms, 150 k-points, 891-point k-mesh for the density of states): 1.8 min on 16 vCPUs (AMD EPYC)."]}}